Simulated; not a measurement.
{"material": "amorphous Ni₈₃N₁₇", "nominal_atomic_percent": {"N": 17.0, "Ni": 83.0}, "how_its_cells_were_made": "The learned potential PET-MAD-S 1.6 cooled 6 melts of about 100 atoms (starting temperature 1900 to 2200 K) at 43 to 140 K/ps, with its pressure corrected to DFT's, to 45% of their starting temperature, and then to 300 K in a few ps. VASP, in r²SCAN at one k-point, with collinear spin from a ferromagnetic start, then relaxed each glass's atoms and volume at 0 K. Springs keep nitrogen atoms from pairing while a cell is hot, so a real melt might lose that nitrogen as gas. So fast a quench leaves more disorder than a real glass has, and the composition may really crystallise or unmix.", "cell": "Number 6 of 6. One cell's values scatter about the glass's.", "atoms_in_the_cell": {"N": 16, "Ni": 81}, "structure": {"method": "A learned potential's quench, relaxed in r²SCAN by VASP.", "cubic_cell_side_angstrom": 9.992, "positions_angstrom": {"N": [[2.13, 6.88, 5.01], [2.68, 9.21, 3.41], [0.43, 7.31, 7.4], [5.79, 9.76, 5.13], [3.97, 0.62, 1.09], [7.95, 2.97, 7.28], [0.72, 0.28, 4.8], [2.51, 4.09, 7.24], [0.54, 0.77, 8.41], [3.71, 8.44, 7.7], [3.63, 1.56, 6.17], [7.8, 4.3, 4.33], [3.41, 2.8, 9.53], [4.52, 3.85, 3.85], [5.62, 5.41, 7.01], [6.94, 9.78, 8.38]], "Ni": [[7.0, 0.27, 0.21], [8.84, 6.25, 7.55], [5.21, 9.15, 8.58], [9.26, 8.42, 6.53], [6.8, 0.82, 4.05], [8.37, 4.2, 8.63], [6.36, 8.12, 4.47], [2.96, 7.79, 9.24], [8.72, 8.43, 0.45], [4.86, 4.85, 5.4], [0.66, 0.58, 6.56], [2.11, 2.66, 6.08], [9.52, 8.29, 2.66], [2.19, 5.84, 0.96], [8.86, 0.64, 2.18], [1.2, 8.47, 4.47], [0.68, 4.14, 2.44], [7.2, 2.28, 2.01], [3.94, 6.97, 4.58], [5.46, 1.34, 6.25], [6.34, 3.22, 4.32], [0.6, 4.02, 4.88], [8.47, 4.35, 6.03], [6.26, 5.67, 8.74], [0.72, 4.39, 7.44], [8.98, 9.92, 4.51], [6.92, 1.64, 8.16], [9.61, 2.34, 7.89], [2.75, 5.29, 8.63], [8.46, 4.24, 1.39], [1.12, 8.08, 0.79], [8.09, 1.82, 5.88], [7.12, 9.54, 6.44], [2.55, 9.97, 0.23], [7.06, 9.07, 2.32], [6.22, 5.23, 1.3], [9.09, 5.41, 3.69], [4.99, 3.28, 2.14], [7.44, 7.96, 8.33], [1.6, 6.08, 3.45], [4.23, 2.04, 4.36], [3.98, 5.37, 2.65], [8.3, 6.15, 9.91], [0.76, 2.09, 1.51], [4.47, 9.38, 3.73], [0.38, 6.34, 5.72], [4.58, 8.8, 6.13], [2.57, 5.26, 5.87], [0.7, 6.46, 9.06], [3.0, 7.79, 2.28], [6.21, 3.7, 7.22], [0.19, 0.28, 0.22], [8.51, 7.46, 4.56], [4.4, 6.45, 0.41], [2.66, 0.34, 5.02], [2.64, 3.52, 1.07], [3.0, 1.52, 2.36], [4.39, 6.67, 7.4], [2.64, 3.68, 3.68], [3.86, 2.77, 7.7], [5.39, 7.23, 2.51], [5.41, 0.92, 2.1], [1.29, 9.85, 2.4], [1.78, 2.0, 9.14], [7.77, 6.78, 2.22], [6.64, 5.71, 4.01], [6.78, 6.65, 6.37], [8.73, 2.87, 3.64], [0.89, 8.86, 8.4], [8.76, 0.05, 8.3], [2.24, 7.77, 6.7], [8.73, 2.18, 0.2], [4.75, 1.54, 9.68], [0.89, 1.84, 3.92], [4.56, 4.18, 9.76], [6.46, 7.59, 0.39], [4.65, 8.91, 0.97], [3.16, 0.3, 7.55], [0.46, 4.17, 9.96], [6.64, 3.26, 0.0], [9.96, 6.2, 1.55]]}}, "density": {"method": "The volume that VASP's r²SCAN gave after the learned potential's quench.", "known_error": "Against 31 measured amorphous metals it was 3% high on average, and its root-mean-square error in a change was 9%.", "g_per_cm3": 8.29}}